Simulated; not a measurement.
{"formula": "YIr5Si2", "space_group": "Immm", "property": "plasma frequency and Fermi velocity", "method": {"name": "r²SCAN", "program": "The DFT code and BoltzTraP2 26.3.1", "known_error": "In our tests on 28 metals, its plasma frequencies missed the measured ones by 13% in the median and were mostly too high, most of all in the magnets Fe and FeSn, at 1.7 and 2.6 times the measured."}, "notes": ["BoltzTraP2 interpolated the bands from 698 irreducible k-points. The sums over the Fermi surface are at 300 K, without spin–orbit coupling. The plasma frequency is Drude's, unscreened. All electrons are taken to have one mean free path λ, which isn't calculated. Correlations that make electrons heavier are left out."], "structure": {"cell": {"a": 3.853, "b": 6.832, "c": 9.565}, "sites": [["Y", "2a", 0, 0, 0], ["Ir", "2d", 0.5, 0, 0.5], ["Ir", "8l", 0, 0.2007, 0.356], ["Si", "4j", 0.5, 0, 0.2553]], "relaxed_in": "r²SCAN", "starting_structure": "a calculated one from the Alexandria database"}, "values": {"plasma_frequency_eV": 4.54, "rms_fermi_velocity_1e5_m_per_s": 4.19, "resistivity_times_mean_free_path_1e-16_ohm_m2": 10.8, "lowest_plasma_frequency_eV": 3.82, "highest_plasma_frequency_eV": 4.91, "resistivity_times_mean_free_path_along_best_axis_1e-16_ohm_m2": 9.22, "resistivity_times_mean_free_path_along_worst_axis_1e-16_ohm_m2": 15.1}, "ground_state": {"method": "r²SCAN", "program": "dft", "energy_above_hull_meV_per_atom": 89, "magnetic_order": "none"}, "notes_on_the_results": {"notes": ["The plasma frequency is 4.91 eV along a, 4.81 along b and 3.82 along c, with a root mean square of 4.54. On their own k-mesh, these sums have 0.71 states per eV and atom at the Fermi level.", "The resistivity times λ is 9.22 × 10⁻¹⁶ Ω m² along a, 9.69 along b and 15.1 along c, with a harmonic mean of 10.8."]}, "run_times": {"this_property": ["r²SCAN single point with band energies (8 atoms, 320 k-points, bands at 106 k-points): 27 s on 4 vCPUs (Intel Xeon).", "r²SCAN single point with band energies, 4 runs (8 atoms, 320 k-points): from 8 s (bands at 320 k-points) to 16 s (bands at 698 k-points) on 16 vCPUs, summing to 46 s.", "BoltzTraP2, band interpolation and Boltzmann transport, 3 runs (8 atoms): from 4 s (5 bands, 106 irreducible k-points) to 7 s (6 bands, 698 irreducible k-points) on 4 vCPUs (AMD EPYC), summing to 15 s.", "Together these used 15 vCPU-minutes."]}}